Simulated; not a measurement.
{"formula": "BaAuO2", "space_group": "C2/m", "property": "band gap under pressure", "method": {"name": "r²SCAN, from cells of slightly less and more volume with the shape and atoms relaxed, at 0 K", "program": "dft", "known_error": "In our tests of r²SCAN on nine mostly stiff crystals without moments, the gap's dE/d ln V was on average 1.0 eV from the measured one and its dE/dP 7 meV per GPa, though a soft crystal's error per GPa can be many times that."}, "notes": ["The slopes leave out spin–orbit coupling, which can change them.", "The remaining notes are on the crystal's structure and ground state.", "In our tests on compounds of Rh, Ir, Pd, Pt or Au with oxygen or a halogen, the gap in r²SCAN was typically 30 to 50% narrower than HSE06's, which may itself be too wide."], "caution": "Some of these results are doubtful; see the notes after them.", "values": {"gap_slope_with_pressure_meV_per_GPa": null, "gap_slope_with_log_volume_eV": null, "least_direct_gap_slope_with_log_volume_eV": -0.98, "hydrostatic_bulk_modulus_GPa": 81.1}, "structure": {"cell": {"a": 7.334, "b": 10.18, "c": 3.869, "beta": 90.19}, "sites": [["Ba", "4e", 0.25, 0.25, 0], ["Au", "2c", 0, 0, 0.5], ["Au", "2d", 0, 0.5, 0.5], ["O", "4h", 0, 0.1982, 0.5], ["O", "4i", 0.252, 0, 0.7263]], "relaxed_in": "r²SCAN", "starting_structure": "a calculated one from the Materials Project"}, "ground_state": {"method": "r²SCAN", "program": "dft", "energy_above_hull_meV_per_atom": 54, "band_gap_eV": 1.58, "band_gap_with_spin_orbit_eV": 1.61, "magnetic_order": "none"}, "notes_on_the_results": {"notes": ["With 2% less and more volume (steps of 0.02 in ln V), and the shape and atoms relaxed, the pressure changes by +1.70 and −1.55 GPa, which is a bulk modulus of 81.1 GPa. Each 1% of volume changes a by 0.19%, b by 0.36% and c by 0.46%, and the angles too.", "The r²SCAN gap changes by −14 meV when squeezed and by −1 meV when stretched. Those make no single slope, as the bottom of the conduction bands moves to another k-point when squeezed. The squeezed side alone gives a dE/d ln V of 0.68 eV and the stretched side −0.07, and neither counts as a result.", "The least direct gap changes by +19 meV when squeezed and by −20 meV when stretched, so its dE/d ln V is −0.98 eV and its dE/dP is 12.1 meV per GPa.", "A slope of under 1 eV in the volume is within the method's error, so even its sign is unsure."]}, "run_times": {"this_property": ["r²SCAN relaxation in a fixed cell, 7 runs (8 atoms, 250 k-points): from 7 s (1 step) to 14 s (3 steps) on 16 vCPUs (AMD EPYC), summing to 78 s.", "r²SCAN single point with band energies, 3 runs (8 atoms): from 10 s (54 k-points, bands at 69 k-points) to 12 s (72 k-points, bands at 73 k-points) on 4 vCPUs (AMD EPYC), summing to 32 s.", "Together these used 23 vCPU-minutes."]}}